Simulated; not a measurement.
{"formula": "Zr3Ni6Si2", "space_group": "Im-3m", "property": "phonon-limited electrical resistivity", "method": {"name": "An attempt at harmonic phonons and their coupling to the electrons by linear response in r²SCAN, without spin–orbit coupling, and then at the Boltzmann equation, whose result our own script scales to the converged plasma energy", "program": "dft", "known_error": "In our tests it gave 0.35 to 1.6 times the measured resistivities of 37 compounds, and typically 0.85 times."}, "notes": ["The DFT code relaxed the crystal again in r²SCAN, where its volume is the same. Linear response gave its harmonic phonons and their coupling to the electrons, on a mesh that stands for a supercell 15 Å wide. The electrons' smearing of 0.4 eV, with which the phonons were calculated, can hide a weak charge-density wave. For the sums over the Fermi surface, the phonons and their coupling were interpolated onto a much denser mesh."], "caution": "Some of these results are doubtful; see the notes after them.", "values": {"resistivity_300K_microohm_cm": null}, "structure": {"cell": {"a": 8.435}, "sites": [["Zr", "12e", 0.2809, 0, 0], ["Ni", "24h", 0, 0.3357, 0.3357], ["Si", "8c", 0.25, 0.25, 0.25]], "relaxed_in": "r²SCAN", "starting_structure": "a calculated one from the Alexandria database"}, "ground_state": {"method": "r²SCAN", "program": "dft", "energy_above_hull_meV_per_atom": 10, "magnetic_order": "ferromagnetic", "kind_of_order_is_decided_in_this_method": false}, "notes_on_the_results": {"notes": ["No value is given. The ground state has moments, which a run in PBEsol didn't keep, and this calculation is of the crystal without them.", "Its Fermi surface has features that are too fine for the mesh. There were 2 runs, in which the phonons' mesh, the k-points and the Fermi surface's mesh stood for supercells of the following widths. At 15, 29 and 88 Å, the Fermi surface wasn't well resolved, and λ was 0.44. At 15, 29 and 117 Å, the same happened. No larger mesh was tried, by our limits on a calculation's memory and time. The run's numbers follow all the same. They may be far off.", "By the Boltzmann equation, phonons give a perfect crystal 118 μΩ cm at 300 K.", "Carriers, in r²SCAN: a plasma energy of 2.04 eV, 0.81 states per eV per atom at the Fermi level, and a root mean square speed of 0.16 × 10⁶ m/s.", "Scattering: λ = 0.44, and λ_tr = 0.43 with each collision counted by how much it turns the current. Half of λ_tr comes from phonons under 19.8 meV. The lifetime, by Drude's formula, is 10.0 fs.", "In μΩ cm, the resistivity is 1207 λ_tr over the square of the plasma energy in eV, times 0.94 for how fully 300 K excites the phonons, and times 1.01 for the rest: the current favours the states that scatter least, and the bands change within kT of the Fermi level. With only the temperature and the phonons' excitation changed, as in Ziman's formula, it rises by 0.372% per K at 300 K, and falls to 15.6 μΩ cm at 77 K, where that formula errs high. Half of the resistivity at 77 K comes from phonons under 17.3 meV.", "The mean free path, weighted by the current, is 2.09 nm. That is so short that a real crystal's resistivity would begin to saturate, below this value. A square wire 8 nm wide along an edge of the cubic cell would have 144 μΩ cm, if its walls scatter every electron diffusely. Wires in other directions may differ: in our two tests on cubic metals, they gave up to 7% more in NiAl, and about twice as much in ReO₃.", "By Drude's formula, the resistivity is scaled from the plasma energy on the Fermi surface's mesh to the converged one. The mean free path isn't scaled, and its change with the mesh isn't given. With an eighth of the points on the mesh for the Fermi surface, the resistivity comes out within 1%, and the wire's differs by under 1%. The density of states on the mesh for the Fermi surface is 11% below the converged one, so λ is probably about as much too low. The figure that is given for the states at the Fermi level is the converged one, and not the mesh's. These numbers are from the run at 15, 29 and 117 Å.", "The remaining notes are on the crystal's structure and ground state.", "The magnetic order is undecided, since the lowest states are too close to rank with confidence. DFT often gives a metal weak moments that the real one lacks, so this one's may not be real."]}, "run_times": {"this_property": ["r²SCAN single point, 2 runs (22 atoms): 15 s (32 k-points) and 31 s (7×7×7 k-mesh) on 4 vCPUs (Intel Xeon).", "r²SCAN relaxation (22 atoms, 5×5×5 k-mesh, 4 steps): 7 s on 16 vCPUs (Intel Xeon).", "r²SCAN DFPT electron–phonon coupling with its ground state, Boltzmann resistivity and Eliashberg equations, 2 runs (22 atoms, 4×4×4 k-mesh, 2×2×2 q-mesh): 22 min (16×16×16 fine k- and q-mesh) and 24 min (12×12×12 fine k- and q-mesh) on 60 vCPUs (Intel Xeon).", "Together these used 46 vCPU-hours."]}}